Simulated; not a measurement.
{"series": "Knocking atoms off a rearranged form of amorphous SiO₂ with free OH, then modified (added HCl: 4 in the cell, or 2.8 per nm²), along the normal", "what_changes": "the kicked atoms", "about": "These values are gathered from the members' own records, and the series may have further members that aren't given here. A pair of members is compared in the methods that have both. The methods disagree on it if two put it in opposite orders, each by more than any stated margin, and it's otherwise too close to tell if one is within that margin. Signs are counted likewise. A percentage is null where the mean size is within the margin. Agreement between methods doesn't show that they're right.", "quantities": [{"quantity": "the least kick that takes it off, in eV", "methods_and_checks": ["Molecular dynamics in r²SCAN in VASP, on few k-points, with each threshold found to within 3%. Where surfaces are compared, each has one site, chosen for its few bonds to the host, and beside a foreign atom if any is. It needn't be the easiest site. A group's atoms all get the same velocity, and the threshold for a recoil of just one of them could be quite different. A sample was searched again in other functionals. Three thresholds in r²SCAN were checked against electron-beam damage. A threshold's largest part is the energy to free an atom, which was checked by 24 elements' cohesive energies, without zero-point or spin–orbit terms. In r²SCAN those are a mean of 0.36 eV (6%) off, and the differences between elements 0.51 eV (25%), of which 94% have the right sign. The three thresholds meet the marks that were set beforehand, and those differences miss theirs, of 20%. Neither check has a surface of this sort, so it's unchecked."], "members": [{"member": "H from atom 98, with 1 bond to Cl", "note": "Its own record lists doubts.", "r²SCAN": 4.81}, {"member": "HCl from atom 97, with 0 bonds to the rest", "r²SCAN": 0.693}, {"member": "H₂O from atom 82, with 0 bonds to the rest", "r²SCAN": 1.02}]}, {"quantity": "the frozen removal energy, in eV", "methods_and_checks": ["In VASP, on few k-points. The energy to take the kicked atoms far away with every atom frozen, theirs and the slab's, as single points on the r²SCAN structure. The slab and the free atoms are each neutral, and each the lowest that a few starting spins led to. The other methods start from r²SCAN's electronic states, and only rVV10 has long-range dispersion. Nothing relaxes, so it's more than a desorption energy. It can't be measured."], "members": [{"member": "H from atom 98, with 1 bond to Cl", "note": "Its own record lists doubts.", "r²SCAN": 4.66, "r²SCAN+rVV10": 4.68, "PBEsol": 4.9, "RPBE": 4.43, "HSE06": 4.71}, {"member": "HCl from atom 97, with 0 bonds to the rest", "r²SCAN": 0.71, "r²SCAN+rVV10": 0.85, "PBEsol": 0.76, "RPBE": 0.36, "HSE06": 0.59}, {"member": "H₂O from atom 82, with 0 bonds to the rest", "r²SCAN": 1.0, "r²SCAN+rVV10": 1.1, "PBEsol": 1.07, "RPBE": 0.59, "HSE06": 0.89}], "agreement": {"margin": 0.1, "all methods": {"on_each_member's_sign": {"agree": 3, "disagree": 0}, "on_each_pair's_order": {"agree": 3, "disagree": 0}}, "r²SCAN+rVV10 against r²SCAN": {"on_each_member's_sign": {"agree": 3, "disagree": 0}, "on_each_pair's_order": {"agree": 3, "disagree": 0}, "mean_difference": 0.0867, "mean_absolute_difference_as_percent_of_the_mean_size": 4.1, "mean_absolute_difference_in_changes_between_members_as_percent_of_their_mean_size": 3.0}, "PBEsol against r²SCAN": {"on_each_member's_sign": {"agree": 3, "disagree": 0}, "on_each_pair's_order": {"agree": 3, "disagree": 0}, "mean_difference": 0.12, "mean_absolute_difference_as_percent_of_the_mean_size": 5.7, "mean_absolute_difference_in_changes_between_members_as_percent_of_their_mean_size": 4.8}, "RPBE against r²SCAN": {"on_each_member's_sign": {"agree": 3, "disagree": 0}, "on_each_pair's_order": {"agree": 3, "disagree": 0}, "mean_difference": -0.33, "mean_absolute_difference_as_percent_of_the_mean_size": 15.5, "mean_absolute_difference_in_changes_between_members_as_percent_of_their_mean_size": 4.6}, "HSE06 against r²SCAN": {"on_each_member's_sign": {"agree": 3, "disagree": 0}, "on_each_pair's_order": {"agree": 3, "disagree": 0}, "mean_difference": -0.06, "mean_absolute_difference_as_percent_of_the_mean_size": 4.4, "mean_absolute_difference_in_changes_between_members_as_percent_of_their_mean_size": 4.3}}}]}